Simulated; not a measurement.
{"formula": "RbLiMn2I8", "space_group": "P-3", "property": "orbital make-up of the electronic states", "method": {"name": "r²SCAN+U+rVV10 (U = 1.7 eV on Mn), with Löwdin's projections of the states", "program": "our DFT code", "known_error": "In our tests on eleven compounds of Cr to Ni, VASP's U, which acts on other orbitals than our DFT code's, gave the d states 1 to 9 points more of the valence edge, in one made the lowest empty state another band's, and moved the d states' centre up by up to 0.4 eV and the anion's p down by up to 0.6 in the five where those were compared, while another choice of orbitals often changes a share by 10 to 60% of itself."}, "notes": ["Our DFT code projects the states on free atoms' orbitals, made orthogonal by Löwdin's method, and our own script averages over energy, so counts and shares are approximate.", "A shell's centre is the mean energy of the middle 80% of its filled states, over all its element's atoms, and its marks are the means around their 10% and 90% points. Its count includes its share of the bonds, so a formally empty shell has one too.", "Energies are from the Fermi level, and states are counted down to −12 eV, or −17 for Rb 4p and I 5p. A shell may have gaps between its marks, so its centre is a mean and needn't be a level. Weight in a distant band can pull a mark far out, and the centre too.", "The U lowers the filled states of the shell that it acts on and raises the empty ones, so these figures depend on its size.", "Densities of states are of both spins, and are converged to about 5%, except beside narrow peaks and in dips. Those at the Fermi level are averaged over about 0.1 eV, so beside a steep edge they take in its tail.", "The empty d shell of Rb isn't projected on, though those of Ca, Sr and Ba are. So the other atoms' figures take in part of that weight, and can read up to about a fifth higher than they would beside one of those three.", "The rest of the states lies in shells that aren't named, such as most elements' outer s, or in no orbital, as between the atoms. Most metals' empty p shells aren't projected on, so their neighbours' counts and shares take in part of that weight.", "These states are calculated without spin–orbit coupling, which would split I 5p and Rb 4p.", "The remaining notes are on the crystal's structure and ground state.", "r²SCAN+U+rVV10 can choose the wrong magnetic order, or give one to a crystal that really has none."], "caution": "The crystal's structure or ground state is in some doubt; see the notes after the results.", "values": {"filled_shells": {"Rb 4p": {"electrons_per_atom": 6.0, "centre_eV": -10.38, "lower_mark_eV": -10.4, "upper_mark_eV": -10.3}, "Mn 3d": {"electrons_per_atom": 5.3, "centre_eV": -3.76, "lower_mark_eV": -4.2, "upper_mark_eV": -1.4}, "I 5p": {"electrons_per_atom": 5.4, "centre_eV": -1.55, "lower_mark_eV": -3.2, "upper_mark_eV": -0.4}}, "states_at_the_fermi_level_per_eV_per_atom": 0.6, "mean_states_per_eV_per_atom_in_ranges_from_the_fermi_level": {"−1.5 to 0 eV": 1.36, "−0.3 to 0 eV": 0.68, "0 to 0.3 eV": 0.51, "0 to 1.5 eV": 0.11}, "shares_at_the_fermi_level_percent": {"I 5p": 92, "Mn 3d": 6, "the rest": 1}, "states_at_the_fermi_level_per_eV_per_atom_of_its_element": {"Mn 3d": 0.23, "I 5p": 0.84}}, "structure": {"cell": {"a": 7.139, "c": 10.239}, "sites": [["Rb", "1a", 0, 0, 0], ["Li", "1b", 0, 0, 0.5], ["Mn", "2d", "1/3", "2/3", 0.2545], ["I", "2d", "1/3", "2/3", -0.0052], ["I", "6g", -0.0257, 0.3114, 0.3284]], "relaxed_in": "r²SCAN+U+rVV10 (U = 1.7 eV on Mn)", "starting_structure": "a calculated one from the Alexandria database"}, "ground_state": {"method": "r²SCAN+U+rVV10", "program": "our DFT code", "energy_above_hull_meV_per_atom": 139, "magnetic_order": "ferromagnetic"}, "notes_on_the_results": {"notes": ["Within 1.5 eV of the Fermi level the density of states, per eV and atom and averaged over about 0.1 eV, is highest (2.06) at −0.60 eV. It stays above half of that from −1.58 to −0.33 eV, which reaches beyond those 1.5 eV. Within 1.5 eV of the Fermi level it is lowest (0.000) at the upper end of that range.", "The remaining notes are on the crystal's structure and ground state.", "The Mn ions lie on a symmetry axis and, by a rough count from the net moment, may have their d level partly filled. Uniform strains that split it led to no clearly lower state, but no run started from a Jahn–Teller distortion that alternates from ion to ion. So r²SCAN+U+rVV10 could have missed a gap that needs such a distortion, or an order of the orbitals or charges.", "The electrons with a U may settle in several states, and this is the lowest that a search found in this cell.", "The crystal comes out as a metal with its U, which suits insulators: a U favours moments, and an order of charges or orbitals that would open a gap can be missed."]}, "run_times": {"this_property": ["Our DFT code, r²SCAN+U+rVV10 single point with density of states (12 atoms, 144 k-points, 847-point k-mesh for the density of states, spin-polarised): 2.1 min on 16 vCPUs (Intel Xeon)."]}}